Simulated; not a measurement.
{"formula": "La5AuIn2", "space_group": "Pbam", "property": "optical response and colour of a metal", "method": {"name": "r²SCAN", "program": "dft", "known_error": "In our tests on 21 metals, its reflectance near 633 nm missed the measured one by 4 percentage points in the median, but by 19 to 28 in copper, TiN and AuAl₂, and in an earlier test by 38 in VN."}, "notes": ["The spectrum is that of independent particles, without local fields or spin–orbit coupling. The free electrons' damping isn't calculated, but taken as 0.1 eV. The transitions between bands are smeared by 0.1 eV, and their lifetimes, which would smooth peaks and dips, are left out.", "A reflectance is a flat surface's at normal incidence, and the colour is that of its mirror reflection in daylight. They and ε are means over polarisations. The film is free-standing and has that mean ε, and the sunlight is AM1.5G. The sphere is far smaller than the wavelength, and a value for a range is a mean over photon energy.", "r²SCAN misplaces the f levels of La, so the transitions from or to them are unreliable.", "The lowest plasmon is taken as the first energy at which ε₁ rises through zero with an ε₂ under 2, or under 5 if that zero is sharp. The strongest peak of energy loss can lie far higher. Over 8 eV ε₁ often grazes zero, so the plasmon can be many eV wide, and another zero could have counted. Its energy hasn't been tested against measurement."], "values": {"unscreened_plasma_energy_of_free_electrons_eV": 1.87, "least_unscreened_plasma_energy_over_polarisations_eV": 1.7, "polarisation_of_plasmon_and_onset": "along a", "lowest_plasmon_eV": 11.31, "interband_onset_eV": null, "reflectance_percent": {"450 nm": 53, "550 nm": 58, "633 nm": 61, "650 nm": 61}, "permittivity_at_633_nm": {"ε1": -6.8, "ε2": 19}, "interband_ε2": {"0.5 eV": 63, "0.75 eV": 54, "1 eV": 41, "1.25 eV": 34, "1.5 eV": 29, "2 eV": 18, "3 eV": 8.9, "5 eV": 6.5}, "plasmonic_quality_−ε1/ε2_at_633_nm": 0.36, "colour_CIELAB": {"L*": 81, "a*": 0, "b*": 5, "C*": 5}, "sunlight_absorbed_by_an_opaque_piece_percent": 39, "daylight_through_a_10_nm_film_percent": 28, "width_of_hyperbolic_range_eV": 0.0, "absorption_of_a_small_sphere_in_water_um2_per_um3": {"400 to 700 nm": 22, "700 to 1350 nm": 4.8}, "mean_interband_ε2_from_800_to_2500_nm": 43}, "structure": {"cell": {"a": 7.116, "b": 13.609, "c": 5.302}, "sites": [["La", "2a", 0, 0, 0], ["La", "4g", 0.1295, 0.2822, 0], ["La", "4h", 0.1536, 0.5909, 0.5], ["Au", "2c", 0, 0.5, 0], ["In", "4h", 0.1119, 0.8467, 0.5]], "relaxed_in": "r²SCAN", "starting_structure": "a calculated one from the Alexandria database"}, "ground_state": {"method": "r²SCAN", "program": "dft", "energy_above_hull_meV_per_atom": 34, "magnetic_order": "none"}, "notes_on_the_results": {"notes": ["The free electrons' plasma energy is 1.87 eV (2.1 along a, 1.7 along b and 1.8 along c). The plasmon is given for light polarised along a, where the crystal conducts best. That polarisation's ε₁ first rises through zero at 0.49 eV, but with an ε₂ of 67 that is too damped to count as a plasmon. The lowest zero that is sharp, or has little loss, is the plasmon at 11.31 eV.", "For light polarised along a, the ε₂ of the transitions between bands is already over 1 at 0.3 eV, the lowest energy that is looked at, so no onset is given. A clear window, in which it stays under 1 just above the plasmon, is looked for only where the plasmon lies under 5 eV.", "At 633 nm, depending on the polarisation, it reflects 61% along a, 63% along b and 58% along c, a contrast of 5 points.", "The absorption of a small sphere of it in water has no strong, clear peak between 0.5 and 5 eV, but rises to 65 μm² per μm³ by 5 eV. The sphere's plasmon needs ε₁ near −3.5 and a small ε₂.", "From 4.77 eV to 5.17 eV, ε₁ is negative for one polarisation and positive for another, and that is the widest of several such stretches. But to count as hyperbolic it has to be larger in size than ε₂ in both, and no such range is 0.05 eV wide. Within that stretch it comes nearest at 5.02 eV, where ε is −0.66 + 5.9i along a, 0.93 + 6.4i along b and −1.1 + 7.5i along c."]}, "run_times": {"this_property": ["r²SCAN single point with independent-particle optics (16 atoms, 126 k-points, 257 empty bands, k·p interpolation between the k-points): 86 min on 16 vCPUs (Intel Xeon)."]}}